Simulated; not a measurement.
{"formula": "BaAlV2O8", "space_group": "P-3m1", "property": "orbital make-up of the electronic states", "method": {"name": "r²SCAN, with Löwdin's projections of the states", "program": "our DFT code", "known_error": "In our tests on 61 crystals, our DFT code and VASP agreed within 0.05 eV on a centre and 1 point on a share nine times in ten, but another choice of orbitals often changes a share by 10 to 60% of itself, and typically moves a centre by 0.1 eV, or by 0.3 for an early metal's d and 0.7 for a metal's p."}, "notes": ["Our DFT code projects the states on free atoms' orbitals, made orthogonal by Löwdin's method, and our own script averages over energy, so counts and shares are approximate.", "A shell's centre is the mean energy of the middle 80% of its filled states, over all its element's atoms, and its marks are the means around their 10% and 90% points. Its count includes its share of the bonds, so a formally empty shell has one too.", "What a shell has below the lowest energy that is counted, as in the 2s bands of N, O and F, is left out, so its count can be short.", "Energies are from the Fermi level, and states are counted down to −12 eV, or −17 for Ba 5p. A shell may have gaps between its marks, so its centre is a mean and needn't be a level. Weight in a distant band can pull a mark far out, and the centre too.", "Densities of states are of both spins, and are converged to about 5%, except beside narrow peaks and in dips. Those at the Fermi level are averaged over about 0.1 eV, so beside a steep edge they take in its tail.", "The rest of the states lies in shells that aren't named, such as most elements' outer s, or in no orbital, as between the atoms. Most metals' empty p shells aren't projected on, so their neighbours' counts and shares take in part of that weight.", "The empty d shell of Ba is projected on for the shares, and not for the counts.", "The d shell of Ba is wide enough to take in part of the neighbours' states, so its weight at the Fermi level can be too high.", "These states are calculated without spin–orbit coupling, which would split Ba 5p.", "The remaining notes are on the crystal's structure and ground state.", "r²SCAN can give a metal moments that are too large, or that the real one lacks, and can choose the wrong order."], "caution": "The crystal's structure or ground state is in some doubt; see the notes after the results.", "structure": {"cell": {"a": 5.41, "c": 7.103}, "sites": [["Ba", "1a", 0, 0, 0], ["Al", "1b", 0, 0, 0.5], ["V", "2d", "1/3", "2/3", 0.2674], ["O", "2d", "1/3", "2/3", 0.0333], ["O", "6i", 0.1588, 0.8412, 0.3407]], "relaxed_in": "r²SCAN", "starting_structure": "a calculated one from the Alexandria database"}, "values": {"filled_shells": {"Ba 5p": {"electrons_per_atom": 5.9, "centre_eV": -10.23, "lower_mark_eV": -10.3, "upper_mark_eV": -9.7}, "Al 3p": {"electrons_per_atom": 0.6, "centre_eV": -4.15, "lower_mark_eV": -4.6, "upper_mark_eV": -2.6}, "V 3d": {"electrons_per_atom": 3.0, "centre_eV": -3.05, "lower_mark_eV": -4.5, "upper_mark_eV": -1.9}, "O 2p": {"electrons_per_atom": 4.9, "centre_eV": -2.13, "lower_mark_eV": -4.3, "upper_mark_eV": -0.5}}, "states_at_the_fermi_level_per_eV_per_atom": 0.41, "mean_states_per_eV_per_atom_in_ranges_from_the_fermi_level": {"−1.5 to 0 eV": 0.81, "−0.3 to 0 eV": 0.54, "0 to 0.3 eV": 0.24, "0 to 1.5 eV": 0.055}, "shares_at_the_fermi_level_percent": {"O 2p": 98, "V 3d": 1, "Ba 5d": 1, "the rest": 1}, "states_at_the_fermi_level_per_eV_per_atom_of_its_element": {"Ba 5d": 0.026, "Al 3p": 0.003, "V 3d": 0.019, "O 2p": 0.6}}, "ground_state": {"method": "r²SCAN", "program": "our DFT code", "energy_above_hull_meV_per_atom": 92, "magnetic_order": "ferromagnetic", "kind_of_order_is_decided_in_this_method": false}, "notes_on_the_results": {"notes": ["Within 1.5 eV of the Fermi level the density of states, per eV and atom and averaged over about 0.1 eV, is highest (0.95) at −1.35 eV. Within 1.5 eV of the Fermi level it is lowest (0.000) at the upper end of that range.", "The remaining notes are on the crystal's structure and ground state.", "The magnetic order is undecided, since a rougher run with opposed spins, which are slight within the atomic spheres, ended near or below parallel spins and wasn't followed up.", "The ground state's Fermi level lies about 0.5 eV below a gap of about 3.4 eV, with 1 hole between them for every 12 atoms. The crystal's carriers and moments are those of holes in its anions' p bands. A functional without exact exchange spreads such holes too far, and so can a hybrid on the same symmetric structure. A real crystal would probably trap them, on single anions or in bonds between two, and not be a magnetic metal."]}, "run_times": {"this_property": ["Our DFT code, r²SCAN single point with density of states, 2 runs (12 atoms, 320 k-points, 1,960-point k-mesh for the density of states, spin-polarised): 33 to 37 s each on 16 vCPUs (AMD EPYC).", "Of these, the runs added for the analysis of the shells (methods run: r²SCAN) used 8.8 vCPU-minutes.", "Of these, the runs added for the analysis of the Fermi level (methods run: r²SCAN) used 9.9 vCPU-minutes.", "A calculation may also rest on runs that weren't added for it."]}}